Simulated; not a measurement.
{"formula": "CsK2UF8", "space_group": "I4/mmm", "property": "magnetic ordering temperature, exchange couplings and magnons", "method": {"name": "r²SCAN+U (U = 1 eV on uranium) fit to collinear orders' energies, with a classical Monte Carlo", "program": "The DFT code and UppASD 6.0.2", "known_error": "Our tests had too few crystals with such spins to give its error."}, "notes": ["These values belong to the calculated collinear order, which may well not be the real one, and another order would have others.", "The couplings are from the energies of collinear orders, with the relaxed crystal held. 6 runs were made, in cells of up to 24 atoms. The k-meshes have 18 to 36 points.", "The remaining notes are on the crystal's structure and ground state.", "The ground state's moments on uranium are the spins alone, without the orbital moments that spin–orbit coupling brings. The real moments on uranium, and their order, may be quite different, or they may vanish.", "In our tests on UO₂, CeO₂ and CeF₃, the gap in r²SCAN+U was about 1 to 3 eV too narrow (against the measured gaps in Chen and Kaltsoyannis, J. Phys. Chem. C 126, 11426, 2022; Lukens et al., Chemical Science, 2023; and Itoh et al., Journal of Luminescence, 2009).", "With spin–orbit coupling a gap in r²SCAN+U is usually too narrow, so it needn't be nearer the real one than the gap without.", "r²SCAN+U can choose the wrong magnetic order, or give one to a crystal that really has none."], "caution": "The crystal's structure or ground state is in some doubt; see the notes after the results.", "values": {"curie_temperature_K": null}, "structure": {"cell": {"a": 6.329, "c": 11.152}, "sites": [["Cs", "2a", 0, 0, 0], ["K", "4d", 0, 0.5, 0.25], ["U", "2b", 0, 0, 0.5], ["F", "16m", 0.2004, 0.2004, 0.3855]], "relaxed_in": "r²SCAN+U (U = 1 eV on uranium)", "starting_structure": "a calculated one, made by putting other elements into a structure from the Materials Project or the Crystallography Open Database and relaxing it with the learned potential PET-OMat"}, "ground_state": {"method": "r²SCAN+U", "program": "dft", "energy_above_hull_meV_per_atom": 10, "magnetic_order": "ferromagnetic", "kind_of_order_is_decided_in_this_method": false}, "notes_on_the_results": {"notes": ["Because of the f moments of U, none of the figures below is given as a value.", "They are fitted to E = −Σ J e·e over pairs of unit vectors, so a positive J favours parallel spins. There are 3 couplings, out to 9.0 Å, which take in those of longer bonds. They have as many terms as there are energies, so nothing tests the fit. The spins are U 1.0 μB, by the orders' net moments. Spin–orbit coupling is left out, and the functional describes the f moments of U badly, so what follows may be far from the truth.", "No coupling reaches 0.01 meV, so its spins are as good as free, and there are no values.", "The remaining notes are on the crystal's structure and ground state.", "The magnetic order is undecided, since the lowest states are too close to rank with confidence."]}, "run_times": {"this_property": ["r²SCAN+U single point, 2 runs (24 atoms, 25 k-points, spin-polarised): 12 to 17 s each on 16 vCPUs (Intel Xeon).", "r²SCAN+U single point, 4 runs (24 atoms, spin-polarised): from 26 s (18 k-points) to 87 s (36 k-points) on 4 vCPUs (Intel Xeon), summing to 3.5 min.", "Together these used 22 vCPU-minutes."]}}